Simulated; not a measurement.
{"step": "NO* → N* + O*", "covered_by": "O*, 12 in the cell, or 10.7 a nm²", "face": "Mo(110)", "about": "Part of a network of reactions for the thermal atomic layer deposition of Mo on itself. The slab was cut from the crystal at rev-vdW-DF2's lattice (a = 3.149 Å), and is 6.7 Å thick, with its lowest 50% of atoms held. In rev-vdW-DF2's tests of this slab with Cl, CO and an adatom, a finer k-mesh than the energies' moved an energy of adsorption by up to 0.03 eV (1.5%), a wider cell (where the site was the same) by 0.02 eV (0.8%), and more held layers by 0.02 eV (0.9%), where the percentages are of those energies' mean size. ", "method": "Plane-wave PAW DFT in our DFT code. rev-vdW-DF2 made the structures and vibrations, from starts that learned potentials proposed, and r²SCAN+rVV10, optB88-vdW and RPBE are single points on those structures. optB88-vdW is close kin to rev-vdW-DF2, so their agreement shows little. RPBE has no dispersion, so it binds large fragments too weakly, to the slab and to each other. A star marks what is adsorbed. Energies are electronic, with no zero-point energy unless they say so. PET-MAD ran with D3 dispersion. The slab is Mo64, with its lowest 32 atoms held, in a cell of 1.12 nm² by 22.5 Å, with a dipole correction. Its k-mesh is 2×2 shifted for structures and 3×3 for energies, which are extrapolated from a Gaussian smearing of 0.2 eV. Each energy had a search for lower electronic states. rev-vdW-DF2's also tested for a magnet, and the other methods have spin only where it found one. In a bond or a structure the slab's atoms are marked (s) and the layer's (l), and z is from the slab's highest atom under the layer alone. Atoms count as bonded within 1.22 times the sum of their covalent radii plus 0.1 Å, and hollows of different stacking aren't told apart. Wavenumbers are with the slab held still, so by the reduced mass the stretch of a bond to one of its atoms is too low, by up to about half where that atom is much the lighter. The layer is held still too, so the stretch of a heavy atom's bond to one of its light atoms can be several times too low. The layer's copies are spectators, and whatever the equation names is added to them. Every structure has that same count, which stay whole on the slab but are arranged anew, and its energy is taken against the layer alone, as its own search arranged it, which needn't be the lowest way. What is added can squeeze the spectators into the rest of a small cell, which can cost more than on a wide face at this coverage. Only a metal atom that is added, bare or in a complex, may bond to spectators, and not if one of its ligands is their like. Any other bond to one counts as another species, and so as another step. Whether such a layer would form, or last at a process's temperature, isn't tested here. Each reactant and product is at its lowest found, in a cell of its own with the whole layer.", "the_layer_alone_in_rev-vdW-DF2": {"copies_by_their_bonds": {"O to 3 Mo": 11, "O to 4 Mo": 1}}, "search": "The learned potential PET-MAD began 18 scans and 40 guesses with the bonds half made, tried tops in 80 further arrangements of the spectators, and refined the lowest. DFT tried 2 of its lowest paths, and a lower one may exist. Moves between sites, of the spectators too, are taken to be faster than the step.", "known_errors": ["Against 15 barriers of small molecules on Ru, Rh, Ir and NiAl, derived from measurements (three are those of functionals that match molecular beams, one of them RPBE), the mean absolute error was 0.41 eV (46% of the mean size) in rev-vdW-DF2, 0.50 (55%) in r²SCAN+rVV10, 0.35 (39%) in optB88-vdW and 0.16 (18%) in RPBE. On average rev-vdW-DF2 put the 7 from the gas 0.56 eV (77%) too low, the 5 splittings on the surface 0.29 eV (31%) too low and the 3 recombinations 0.28 eV (22%) too high. In rev-vdW-DF2, 29 differences between them of over 0.2 eV (0.87 on average) were 58% off, and 86% had the right sign. So rev-vdW-DF2 missed our pass mark (0.2 eV and 25%, with differences under 50% off and 85% right in sign). RPBE met it. Trends between faces are barely tested. No measured case had a halogen, a precursor or a large ligand, or was on Mo or a silicide.", "That check is of clean faces. Among spectators only two values were checked, water's binding among O on Ru and CO's barrier to burning among O on Rh (with 0.44 of a layer, against the measured 0.5), and the mean absolute error was 0.18 eV (20% of the mean size) in rev-vdW-DF2, 0.33 (37%) in r²SCAN+rVV10, 0.18 (21%) in optB88-vdW and 0.27 (30%) in RPBE. These are too few for a pass.", "A lower arrangement may exist. A fragment that is no step's reactant has seldom had such a start.", "Of 161 random states and tops on covered faces, a search twice as long from another seed found one lower by over 0.1 eV for 29 (18%), by 1.12 eV at most, and only a higher one for 25. It found one for 1 of the 2 that had none.", "In 14 random cases with no spin in the narrower cells, VASP's r²SCAN+rVV10 gave the saddles' heights over their two ends within 0.008 eV of this program's on average (1.0% of their mean size), and 0.04 eV at worst."], "outcome": "In DFT a rough band between a minimum of the reactants and one of the products showed no saddle above both, so the top is the highest minimum on it.", "top_above_the_reactants_eV": {"covered": {"rev-vdW-DF2": 0.36, "r²SCAN+rVV10": 0.42, "optB88-vdW": 0.35, "RPBE": 0.44, "range": "0.09 eV, 23% of their mean size (0.07 eV without RPBE)"}, "clean": {"rev-vdW-DF2": 0.0, "r²SCAN+rVV10": 0.0, "optB88-vdW": 0.0, "RPBE": 0.0}}, "top_above_the_products_eV": {"covered": {"rev-vdW-DF2": 3.54, "r²SCAN+rVV10": 3.8, "optB88-vdW": 3.49, "RPBE": 3.41, "range": "0.39 eV, 11% of their mean size (0.31 eV without RPBE)"}, "clean": {"rev-vdW-DF2": 3.16, "r²SCAN+rVV10": 3.37, "optB88-vdW": 3.22, "RPBE": 3.12}}, "reaction_energy_eV": {"covered": {"rev-vdW-DF2": -3.18, "r²SCAN+rVV10": -3.38, "optB88-vdW": -3.14, "RPBE": -2.97, "range": "0.41 eV, 13% of their mean size (0.24 eV without RPBE)", "signs": "agree"}, "clean": {"rev-vdW-DF2": -3.16, "r²SCAN+rVV10": -3.37, "optB88-vdW": -3.22, "RPBE": -3.12}}, "rise_of_the_top_from_the_clean_face_eV": {"r²SCAN+rVV10": 1.13, "optB88-vdW": 1.13, "RPBE": 1.23, "signs": "agree"}, "rates": {"about": "By transition-state theory, at kT/h over the highest in free energy of the top and the two sides, with no tunnelling, diffusion or count of equivalent paths. Where two fragments meet, a constant is per site, and is to be multiplied by both coverages. The adsorbate's atoms vibrate harmonically on a rigid slab, with imaginary modes and those under 50 cm⁻¹ raised to that, which understates the entropy of what is loosely bound. They leave out the layer's own vibrations and the entropy of its arrangements.", "°C": [200, 300, 400], "forward": {"rev-vdW-DF2_zero_point_change_to_the_top_eV": 0.0, "rev-vdW-DF2_prefactor_over_the_top_at_300_°C_per_s": "1.2e+13", "log10_rate_constant_per_s": {"rev-vdW-DF2": [9.1, 9.9, 10.4], "r²SCAN+rVV10": [8.5, 9.4, 10.0], "optB88-vdW": [9.3, 10.0, 10.6], "RPBE": [8.3, 9.2, 9.9], "range": [1.0, 0.8, 0.7], "range_without_RPBE": [0.8, 0.6, 0.6]}}, "backward": {"rev-vdW-DF2_zero_point_change_to_the_top_eV": 0.0, "rev-vdW-DF2_prefactor_over_the_top_at_300_°C_per_s": "1.6e+13", "log10_rate_constant_per_s": {"rev-vdW-DF2": [-24.6, -17.9, -13.2], "r²SCAN+rVV10": [-27.4, -20.3, -15.2], "optB88-vdW": [-24.1, -17.5, -12.9], "RPBE": [-23.2, -16.8, -12.3], "range": [4.2, 3.5, 2.9], "range_without_RPBE": [3.3, 2.8, 2.3]}}}, "in_rev-vdW-DF2": {"apart": {"NO*": "N to 4 Mo; O to 2 Mo", "N*": "N to 5 Mo", "O*": "O to 3 Mo"}, "along_the_path": {"before": {"eV_against_the_top_on_the_structures_mesh": 0.0, "parting_N1–O2_Å": 1.4, "bonded": "N to 4 Mo; O to 2 Mo"}, "top": {"eV_against_the_top_on_the_structures_mesh": 0.0, "parting_N1–O2_Å": 1.4, "bonded": "N to 4 Mo; O to 2 Mo"}, "after": {"eV_against_the_top_on_the_structures_mesh": -2.86, "parting_N1–O2_Å": 2.62, "bonded": "N to 5 Mo; O to 3 Mo"}}, "at_the_top": {"bonds_to_the_slab_Å": {"N1–Mo(s)": [2.06, 2.09, 2.1, 2.18], "O2–Mo(s)": [2.17, 2.3]}, "own_bonds_Å": {"N1–O2": 1.4}, "bader_charge_e": -1.34, "bader_charges_e": {"N1": -0.77, "O2": -0.57}, "work_function_eV": {"the_layer_alone": 5.94, "with_it": 6.21}, "wavenumbers_cm-1": "200 265 350 468 580 906", "to_the_nearest_spectators_Å": ["O2–O(l) 2.98", "N1–O(l) 3.12", "O2–O(l) 3.13"], "structure_Å": "N1 0.00 0.00 0.68; O2 0.18 -0.99 1.65; Mo(s) 1.51 -1.27 -0.03; Mo(s) 1.30 1.43 -0.13; Mo(s) -1.21 -1.46 -0.12; Mo(s) -1.60 1.23 -0.15; O(l) 2.82 -2.24 1.08; O(l) -1.30 2.81 1.06; O(l) -2.63 -2.23 1.03"}}, "notes": ["The clean face's top is no saddle."], "notes_on_the_results": {"doubts": ["Another path has a saddle in rev-vdW-DF2, at +0.28 eV from this top."]}, "run_times": ["a search for a fragment's layers with the learned potential PET-MAD (89 atoms): 1,288 s on 16 vCPUs (AMD EPYC).", "anneals by molecular dynamics, and relaxations with a learned potential, and not DFT (76 atoms): 125 s on one shared H100.", "relaxations with a learned potential, and not DFT (76 atoms): 2 s on one shared H100.", "rev-vdW-DF2 relaxation of a slab in our DFT code, 5 runs (76 atoms): 40 to 342 s each on 16 vCPUs (AMD EPYC, Intel Xeon).", "rev-vdW-DF2 single point on a slab in our DFT code, with a search for lower electronic states, 3 runs (76 to 78 atoms): 17 to 439 s each on 16 vCPUs (AMD EPYC, Intel Xeon).", "a search for a fragment's poses with the learned potential PET-MAD (66 atoms): 90 s on 16 vCPUs (AMD EPYC).", "a search for a step's saddles with the learned potential PET-MAD, 2 runs (66 to 78 atoms): 238 to 816 s each on 16 vCPUs (AMD EPYC, Intel Xeon).", "a search for a fragment's poses among spectators with the learned potential PET-MAD (78 atoms): 222 s on 16 vCPUs (AMD EPYC).", "rev-vdW-DF2 search for a saddle and its ends in our DFT code, with the learned potential PET-MAD choosing the steps (78 atoms): 2,156 s on 16 vCPUs (Intel Xeon).", "r²SCAN+rVV10 single point on a slab in our DFT code, with a search for lower electronic states, 2 runs (76 to 78 atoms): 117 to 174 s each on 16 vCPUs (AMD EPYC).", "optB88-vdW single point on a slab in our DFT code, with a search for lower electronic states, 2 runs (76 to 78 atoms): 35 to 135 s each on 16 vCPUs (AMD EPYC, Intel Xeon).", "RPBE single point on a slab in our DFT code, with a search for lower electronic states, 2 runs (76 to 78 atoms): 31 to 47 s each on 16 vCPUs (AMD EPYC, Intel Xeon).", "rev-vdW-DF2 force constants of an adsorbate by finite differences in our DFT code (78 atoms): 161 s on 16 vCPUs (AMD EPYC)."]}